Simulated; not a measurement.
{"step": "Ni(CH3N(CH3)CH2C(CH3)O)(dmap)* → Ni(dmap)* + CH3N(CH3)CH2C(CH3)O*", "abbreviations": {"dmap": "1-dimethylamino-2-propoxide, C5H12NO"}, "face": "NiAl(100)", "about": "Part of a network of reactions for the thermal atomic layer deposition of NiAl on itself. The slab was cut from the crystal at rev-vdW-DF2's lattice (a = 2.881 Å), and is 8.6 Å thick, with its lowest 57% of atoms held and Al outermost. In rev-vdW-DF2 its surface energy is 26% above that of the lowest face that was tried, (110), at chemical potentials midway between those of the film's equilibria with its two neighbouring solids. In rev-vdW-DF2's tests of this slab with Cl, CO and an adatom, a finer k-mesh than the energies' moved an energy of adsorption by up to 0.02 eV (1.4%), a wider cell (where the site was the same) by 0.007 eV (0.4%), and more held layers by 0.03 eV (1.9%), where the percentages are of those energies' mean size.", "method": "Plane-wave PAW DFT in our DFT code. rev-vdW-DF2 made the structures and vibrations, from starts that learned potentials proposed, and r²SCAN+rVV10, optB88-vdW and RPBE are single points on those structures. optB88-vdW is close kin to rev-vdW-DF2, so their agreement shows little, and RPBE has no dispersion, so it binds large fragments too weakly. A star marks what is adsorbed. Each fragment is alone in its cell on a clean face, where a film that grows is crowded and rough. Energies are electronic, with no zero-point energy unless they say so. The slab is Al72Ni54, with its lowest 72 atoms held, in a cell of 1.49 nm² by 27.5 Å, with a dipole correction. Its k-mesh is 2×2 shifted for structures and 3×3 shifted for energies, which are extrapolated from a Gaussian smearing of 0.2 eV. Each energy had a search for lower electronic states. rev-vdW-DF2's also tested for a magnet, and the other methods have spin only where it found one. Wavenumbers are with the slab held still, so by the reduced mass the stretch of a bond to one of its atoms is too low, by up to about half where that atom is much the lighter. Reactants and products are each at their lowest found, and apart, from runs that aren't among those timed here. Atoms count as bonded within 1.22 times the sum of their covalent radii plus 0.1 Å, and hollows of different stacking aren't told apart.", "search": "The learned potential PET-MAD began 32 scans, and refined the lowest, which it also tried at 24 other places. Another learned potential climbed from 32 copies of the lowest tops. DFT tried 2 of the lowest paths, and a lower one may exist. Moves between sites and conformers are taken to be faster than the step. One calculator jumped between all these structures, which is the likely cause of any warning on its trajectory's energy.", "known_errors": ["Against 15 barriers of small molecules on Ru, Rh, Ir and NiAl, derived from measurements (three are those of functionals that match molecular beams, one of them RPBE), the mean absolute error was 0.41 eV (46% of the mean size) in rev-vdW-DF2, 0.50 (55%) in r²SCAN+rVV10, 0.35 (39%) in optB88-vdW and 0.16 (18%) in RPBE. On average rev-vdW-DF2 put the 7 from the gas 0.56 eV (77%) too low, the 5 splittings on the surface 0.29 eV (31%) too low and the 3 recombinations 0.28 eV (22%) too high. In rev-vdW-DF2, 29 differences between them of over 0.2 eV (0.87 on average) were 58% off, and 86% had the right sign. So rev-vdW-DF2 missed our pass mark (0.2 eV and 25%, with differences under 50% off and 85% right in sign). RPBE met it. Trends between faces are barely tested. No measured case had a halogen, a precursor or a large ligand, or was on Mo or a silicide.", "In all 26 whole reactions that were checked against tabulated enthalpies (of metal halides, carbonyls and RuO₄), all four methods put the way from the gaseous precursor to the film too far uphill, by a mean 1.6 to 1.9 eV a molecule (47% to 57% of the mean size). Their spread doesn't show this error, and how it's shared among the steps is unknown.", "A random 162 steps were searched again on PET-MAD alone, about three times as hard and from another seed. In rev-vdW-DF2 its top was over 0.1 eV lower (about 14% of a typical barrier) in 24, and that much higher in 11. Only 10 of the lower ones were converged saddles that lead to the products, and those were at most 0.5 eV lower.", "As a test of the program alone, VASP made r²SCAN+rVV10 single points on the same structures for 1099 steps of smaller fragments without spin. Its barriers differed from our DFT code's by a mean 0.004 eV (0.6% of their mean size), and by at most 0.03."], "outcome": "The top is a saddle that was converged on DFT's forces, with a negative curvature along its mode. DFT relaxations from its two sides gave the structures before and after it. Those could stop at 0.05 eV/Å, so either may be a shelf and no true minimum.", "top_above_the_reactants_eV": {"rev-vdW-DF2": 0.61, "r²SCAN+rVV10": 0.61, "optB88-vdW": 0.66, "RPBE": 0.59, "range": "0.07 eV, 11% of their mean size (0.05 eV without RPBE)"}, "reaction_energy_eV": {"rev-vdW-DF2": -1.12, "r²SCAN+rVV10": -1.08, "optB88-vdW": -1.1, "RPBE": -1.39, "range": "0.31 eV, 26% of their mean size (0.04 eV without RPBE)", "signs": "agree"}, "rates": {"about": "By transition-state theory, at kT/h over the highest in free energy of the top and the two sides, with no tunnelling, diffusion or count of equivalent paths. Where two fragments meet, a constant is per site, and is to be multiplied by both coverages. The adsorbate's atoms vibrate harmonically on a rigid slab, with imaginary modes and those under 50 cm⁻¹ raised to that, which understates the entropy of what is loosely bound.", "°C": [200, 300, 400], "forward": {"rev-vdW-DF2_zero_point_change_to_the_top_eV": -0.06, "rev-vdW-DF2_prefactor_over_the_top_at_300_°C_per_s": "8.0e+12", "log10_rate_constant_per_s": {"rev-vdW-DF2": [7.0, 8.1, 8.8], "r²SCAN+rVV10": [6.9, 8.0, 8.8], "optB88-vdW": [6.5, 7.6, 8.4], "RPBE": [7.2, 8.2, 9.0], "range": [0.7, 0.6, 0.6], "range_without_RPBE": [0.5, 0.5, 0.4]}}, "backward": {"rev-vdW-DF2_zero_point_change_to_the_top_eV": -0.06, "rev-vdW-DF2_prefactor_over_the_top_at_300_°C_per_s": "4.5e+12", "log10_rate_constant_per_s": {"rev-vdW-DF2": [-5.2, -2.1, 0.1], "r²SCAN+rVV10": [-4.8, -1.7, 0.4], "optB88-vdW": [-5.5, -2.3, 0.0], "RPBE": [-7.8, -4.2, -1.7], "range": [3.0, 2.5, 2.1], "range_without_RPBE": [0.7, 0.6, 0.4]}}}, "in_rev-vdW-DF2": {"apart": {"Ni(CH3N(CH3)CH2C(CH3)O)(dmap)*": "Ni to 4 Al and 1 Ni; O to 1 Al; N to 1 Al; C to 1 Al; O to 2 Al", "Ni(dmap)*": "Ni to 4 Al and 1 Ni; O to 2 Al", "CH3N(CH3)CH2C(CH3)O*": "C to 1 Al; O to 1 Al; N to 1 Al"}, "along_the_path": {"before": {"eV_against_the_top_on_the_structures_mesh": -0.16, "parting_Ni1–C25_Å": 2.04, "bonded": "Ni to 4 Al; O to 1 Al; N to 1 Al (×2); C to 1 Al; O to 2 Al"}, "top": {"eV_against_the_top_on_the_structures_mesh": 0.0, "parting_Ni1–C25_Å": 2.27, "bonded": "Ni to 4 Al; O to 1 Al (×2); N to 1 Al (×2); C to 1 Al"}, "after": {"eV_against_the_top_on_the_structures_mesh": -0.44, "parting_Ni1–C25_Å": 3.2, "bonded": "Ni to 4 Al and 1 Ni; O to 1 Al (×2); N to 1 Al (×2); C to 1 Al"}}, "at_the_top": {"bonds_to_the_slab_Å": {"Ni1–Al(s)": [2.23, 2.39, 2.48, 2.59], "O8–Al(s)": [1.83], "N12–Al(s)": [2.21], "C25–Al(s)": [2.34], "O26–Al(s)": [1.8], "N30–Al(s)": [2.17]}, "own_bonds_Å": {"C2–C6": 1.52, "Ni1–O8": 2.1, "C6–O8": 1.43, "C6–C9": 1.54, "C9–N12": 1.51, "N12–C13": 1.49, "N12–C17": 1.49, "Ni1–C25": 2.27, "C21–C25": 1.53, "C25–O26": 1.43, "C25–C27": 1.56, "C27–N30": 1.51, "N30–C31": 1.49, "N30–C35": 1.49}, "bader_charge_e": -3.29, "bader_charges_e": {"Ni1": -0.85, "C2": 0.03, "C6": 0.5, "O8": -1.29, "C9": 0.25, "N12": -1.1, "C13": 0.27, "C17": 0.26, "C21": 0.02, "C25": 0.15, "O26": -1.34, "C27": 0.26, "N30": -1.1, "C31": 0.26, "C35": 0.25}, "work_function_eV": {"clean": 4.24, "with_it": 2.96}, "largest_move_of_a_slab_atom_Å": 0.2, "wavenumbers_cm-1": "51i 68 80 86 93 100 103 137 143 155 159 181 182 195 199 211 215 231 243 252 281 289 291 311 323 327 328 338 347 397 421 446 453 459 506 508 514 570 574 803 815 830 859 888 892 909 928 957 961 969 991 992 1024 1053 1077 1079 1082 1100 1101 1128 1130 1163 1165 1198 1203 1257 1274 1291 1310 1328 1345 1346 1356 1371 1383 1395 1398 1407 1410 1417 1418 1421 1424 1428 1431 1434 1438 1439 1440 1448 1454 2704 2833 2840 2871 2898 2900 2904 2905 2920 2933 2948 2952 2976 2979 2980 2981 2998 2999 3011 3013 3016 3017 3019", "structure_Å": "Ni1 0.00 0.00 1.29; C2 0.49 -3.13 3.96; H3 -0.41 -3.73 3.75; H4 0.18 -2.24 4.54; H5 1.18 -3.73 4.58; C6 1.15 -2.71 2.66; H7 1.43 -3.63 2.10; O8 0.18 -2.01 1.87; C9 2.42 -1.87 2.88; H10 2.56 -1.69 3.97; H11 2.27 -0.88 2.40; N12 3.72 -2.41 2.36; C13 3.99 -3.74 2.97; H14 3.93 -3.66 4.07; H15 4.99 -4.07 2.68; H16 3.27 -4.48 2.61; C17 4.78 -1.48 2.86; H18 5.76 -1.83 2.52; H19 4.76 -1.46 3.97; H20 4.60 -0.47 2.48; C21 1.21 1.49 3.30; H22 2.19 1.19 2.93; H23 1.36 2.28 4.06; H24 0.73 0.63 3.79; C25 0.37 2.07 2.16; O26 1.09 3.20 1.66; C27 -0.99 2.48 2.79; H28 -1.66 1.60 2.76; H29 -0.83 2.73 3.86; N30 -1.79 3.64 2.24; C31 -3.13 3.56 2.90; H32 -3.01 3.54 3.99; H33 -3.66 2.66 2.56; H34 -3.73 4.44 2.61; C35 -1.16 4.90 2.73; H36 -1.75 5.76 2.38; H37 -1.14 4.90 3.83; H38 -0.13 4.96 2.36; Al(s) -2.13 -0.25 0.05; Al(s) -0.10 1.73 -0.11; Al(s) 1.93 -0.21 -0.10; Al(s) -0.12 -2.29 0.09; Al(s) 3.86 -2.44 0.16; Al(s) 1.86 3.64 0.09; Al(s) -2.10 3.73 0.10"}}, "notes": ["Whatever has over nine atoms other than H is in a wider cell than the rest. Each energy is taken against its own cell's clean slab."], "run_times": ["a search for a fragment's poses with the learned potential PET-MAD (164 atoms): 1,873 s on 16 vCPUs (AMD EPYC).", "a search for a step's saddles with the learned potential PET-MAD (164 atoms): 1,782 s on 16 vCPUs (AMD EPYC).", "rev-vdW-DF2 search for a saddle and its ends in our DFT code, with the learned potential PET-MAD choosing the steps, 2 runs (164 atoms): 856 to 1,515 s each on 16 vCPUs (AMD EPYC, Intel Xeon).", "rev-vdW-DF2 relaxation of a slab in our DFT code (126 atoms): 69 s on 16 vCPUs (Intel Xeon).", "rev-vdW-DF2 single point on a slab in our DFT code, with a search for lower electronic states, 3 runs (126 to 164 atoms): 41 to 1,454 s each on 16 vCPUs (AMD EPYC, Intel Xeon).", "r²SCAN+rVV10 single point on a slab in our DFT code, with a search for lower electronic states, 2 runs (126 to 164 atoms): 311 to 322 s each on 16 vCPUs (AMD EPYC, Intel Xeon).", "optB88-vdW single point on a slab in our DFT code, with a search for lower electronic states, 2 runs (126 to 164 atoms): 195 to 259 s each on 16 vCPUs (Intel Xeon).", "RPBE single point on a slab in our DFT code, with a search for lower electronic states, 2 runs (126 to 164 atoms): 105 to 196 s each on 16 vCPUs (Intel Xeon).", "searches for saddles and their ends with a learned potential, and not DFT (164 atoms): 20 s on one shared H100.", "rev-vdW-DF2 force constants of an adsorbate by finite differences in our DFT code, 7 runs (164 atoms): 807 to 2,542 s each on 16 vCPUs (AMD EPYC, Intel Xeon)."]}